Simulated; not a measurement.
{"formula": "Zn2Ni3O8", "space_group": "P6_3mc", "property": "lattice thermal conductivity", "of": {"temperature_K": 300}, "method": {"name": "the phonons' Boltzmann equation with three-phonon, four-phonon and isotope scattering, and wave-like tunnelling between branches, on forces from r²SCAN+U", "program": "The DFT code, phono3py 4.13 and FourPhonon 1.3, with our own scripts for the force constants", "known_error": "In our test of r²SCAN near 300 K on 44 crystals that are bonded in three dimensions, it lay typically 13% above single crystals' measured values and 50% above polycrystals', and one in ten was off by a factor of 2."}, "notes": ["The conductivity is a mean over directions, for the perfect lattice as it is at 0 K, whether or not that survives to this temperature.", "The force constants were fitted to the forces in 54 randomly displaced supercells, with Born charges found by perturbation theory with r²SCAN+U.", "The strongest bonds set the cubic forces' share, which says little of a loosely held atom.", "The carriers' medians are weighted by the heat that each mode carries, and that of the free path needn't be the product of the other two. These medians follow whichever modes still carry the heat, so more scattering can raise them.", "Branches are counted from the lowest at each wavevector.", "The phonons' mesh has 245 wavevectors, and a listed mode's share of the heat is that of all its equivalent wavevectors together. The modes nearest Γ also stand for the longer waves that the mesh misses, so their shares, and those of the lowest frequencies, depend on the mesh.", "Tunnelling between branches is in the conductivity, and is left out of the shares of the heat and of the medians.", "The crystal is taken as perfectly ordered, and any mixing of its elements on one kind of site, as in a solid solution, would usually lower the conductivity, and greatly if their masses differ widely.", "An element's sites are numbered in the order in which the structure lists them.", "Wavevectors q are in the reciprocal axes of the conventional cell.", "The remaining notes are on the crystal's structure and ground state.", "In a compound of low-spin Fe, Co or Ni without moments, the gap in r²SCAN+U can be too wide as well as too narrow."], "caution": "The crystal's structure or ground state is in some doubt; see the notes after the results.", "structure": {"cell": {"a": 5.658, "c": 9.08}, "sites": [["Zn", "2b", "1/3", "2/3", 0], ["Zn", "2b", "1/3", "2/3", 0.384], ["Ni", "6c", 0.1647, 0.8353, 0.6728], ["O", "2a", 0, 0, 0.0706], ["O", "2b", "1/3", "2/3", 0.7782], ["O", "6c", 0.1554, 0.8446, 0.2786], ["O", "6c", 0.4813, 0.5187, 0.5554]], "relaxed_in": "r²SCAN+U (U = 2.4 eV on Ni)", "starting_structure": "a calculated one from the Alexandria database"}, "values": {"conductivity_W_per_m_K": 14, "conductivity_by_axis_W_per_m_K": {"a": 16, "b": 16, "c": 9.8}, "isotopically_pure_conductivity_W_per_m_K": 15, "conductivity_in_100_nm_grains_W_per_m_K": 7.8, "conductivity_by_axis_within_one_100_nm_grain_W_per_m_K": {"a": 9.3, "b": 9.3, "c": 4.8}, "frequency_below_which_heat_is_carried_in_100_nm_grains_cm-1": {"50%": 92, "90%": 328}, "percent_of_heat_by_the_lowest_three_branches_in_100_nm_grains": 55, "lattice_thermal_diffusivity_mm2_per_s": 4.7, "isochoric_heat_capacity_MJ_per_m3_K": 3.02, "heat_carriers": {"median_free_path_nm": 72, "median_speed_km_per_s": 3.4, "median_lifetime_ps": 21, "percent_of_heat_capacity_that_carries_half_the_heat": 0.72}, "frequency_below_which_heat_is_carried_cm-1": {"50%": 77, "90%": 247}, "percent_of_heat_by_frequency_cm-1": {"0 to 50": 26, "50 to 100": 45, "100 to 150": 13, "150 to 200": 4, "200 to 250": 1, "250 to 300": 3, "300 to 350": 1, "350 to 400": 3, "over 400": 2}, "percent_of_heat_by_branch": {"1": 22, "2": 26, "3": 24, "4": 5, "5": 8, "6": 1, "7 to 78": 15}, "modes_that_carry_the_most_heat": [{"branch": 3, "at": "q = (1/7, 0, 1/5)", "equivalent_wavevectors": 12, "frequency_cm-1": 83, "speed_km_per_s": 6.7, "lifetime_ps": 21, "percent_of_heat": 8.6}, {"branch": 3, "at": "q = (1/7, 0, 0)", "equivalent_wavevectors": 6, "frequency_cm-1": 73, "speed_km_per_s": 7.2, "lifetime_ps": 27, "percent_of_heat": 7.9}, {"branch": 2, "at": "q = (1/7, 0, 0)", "equivalent_wavevectors": 6, "frequency_cm-1": 39, "speed_km_per_s": 3.9, "lifetime_ps": 78, "percent_of_heat": 6.8}, {"branch": 1, "at": "q = (1/7, 0, 1/5)", "equivalent_wavevectors": 12, "frequency_cm-1": 42, "speed_km_per_s": 3.4, "lifetime_ps": 54, "percent_of_heat": 5.8}, {"branch": 2, "at": "q = (1/7, 0, 1/5)", "equivalent_wavevectors": 12, "frequency_cm-1": 45, "speed_km_per_s": 3.7, "lifetime_ps": 39, "percent_of_heat": 4.9}, {"branch": 3, "at": "q = (0, 0, 1/5)", "equivalent_wavevectors": 2, "frequency_cm-1": 44, "speed_km_per_s": 5.9, "lifetime_ps": 69, "percent_of_heat": 3.5}, {"branch": 1, "at": "q = (1/7, 0, 0)", "equivalent_wavevectors": 6, "frequency_cm-1": 29, "speed_km_per_s": 3.2, "lifetime_ps": 54, "percent_of_heat": 3.0}, {"branch": 2, "at": "q = (1/7, 0, 2/5)", "equivalent_wavevectors": 12, "frequency_cm-1": 62, "speed_km_per_s": 3.3, "lifetime_ps": 32, "percent_of_heat": 2.6}], "heat_capacity_weighted_anharmonic_linewidth_percent_of_frequency": 0.84, "cubic_forces_at_classical_thermal_displacements_percent_of_harmonic": 13, "four_phonon_percent_of_heat_carrying_phonons_scattering": 4, "tunnelling_percent_of_conductivity": 2}, "ground_state": {"method": "r²SCAN+U", "program": "dft", "energy_above_hull_meV_per_atom": 104, "magnetic_order": "none"}, "notes_on_the_results": {"notes": ["The conductivity would be 4% higher without four-phonon scattering, and unchanged in the relaxation-time approximation.", "Our own correction for the longest sound waves, which phono3py's mesh samples poorly, gives 17% of the conductivity.", "The grains' walls are taken to scatter every phonon. The conductivity in grains includes 0.33 W/(m K) of tunnelling, which was calculated again with the walls' scattering added to the modes' widths. The values by axis within one grain include tunnelling.", "By the fitted force constants, the lowest optical mode at Γ is 83 cm⁻¹, moving the atoms mostly perpendicular to c, with 50% of its kinetic energy on Ni, 31% on O (12% on O3 and 11% on O4) and 19% on Zn (15% on Zn1); and the lowest mode of the waves that double the cell, at A, is 52 cm⁻¹, moving the atoms mostly perpendicular to c, with 42% of its kinetic energy on Ni, 29% on O (11% on O3 and 11% on O4) and 29% on Zn (16% on Zn1 and 13% on Zn2). A mode can be low because its atoms are heavy, so these shares needn't show which atom is held most loosely.", "A separate calculation of its harmonic spectrum, by frozen waves, found no imaginary mode at its own wavevectors.", "The remaining notes are on the crystal's structure and ground state.", "Another structure of this formula, one from the Materials Project in space group C2/m, lies 22 meV per atom below the crystal."]}, "run_times": {"this_property": ["Drawing of randomly displaced supercells: 3 s on 4 vCPUs (AMD EPYC).", "r²SCAN+U single point, 58 runs: from 8 s (78 atoms, 2×2×2 k-mesh) to 66 s (130 atoms, 12 k-points) on 16 vCPUs, summing to 27 min.", "r²SCAN+U DFPT permittivity and Born charges with their ground state (26 atoms, 196 k-points, further k-points of its own for the field's response): 1.7 min on 16 vCPUs (AMD EPYC).", "phono3py and FourPhonon, phonon Boltzmann transport with three-phonon scattering and randomly sampled four-phonon processes, after a fit of force constants to given forces (26 atoms, 245 three-phonon q-points): 6.7 min on 16 vCPUs (AMD EPYC).", "Together these used 9.4 vCPU-hours."]}}